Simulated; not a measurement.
{"formula": "Sr2Ir3ZnSn4", "space_group": "P-4m2", "property": "Mössbauer parameters", "of": {"nucleus": "193Ir"}, "method": {"name": "r²SCAN", "program": "dft", "known_error": "These runs use's own PAW data, which differ from the ground state's."}, "notes": ["Spin–orbit coupling is left out, which can move the gradients at and beside Ir and Sn. In our tests it moved some heavy elements' by next to nothing, and Bi's in Bi₂Se₃ by over half.", "The line was fitted to shifts from −2.26 to +0.26 mm/s, so one outside that range may be further off."], "structure": {"cell": {"a": 4.536, "c": 11.021}, "sites": [["Sr", "2g", 0, 0.5, 0.2494], ["Ir", "1a", 0, 0, 0], ["Ir", "2g", 0, 0.5, 0.6279], ["Zn", "1b", 0.5, 0.5, 0], ["Sn", "1c", 0.5, 0.5, 0.5], ["Sn", "1d", 0, 0, 0.5], ["Sn", "2g", 0, 0.5, 0.8676]], "relaxed_in": "r²SCAN", "starting_structure": "a calculated one from the Alexandria database"}, "values": {"sites": {"Ir1": {"isomer_shift_mm_per_s": -0.43, "quadrupole_splitting_mm_per_s": -0.08, "Vzz_1e21_V_per_m2": -0.53, "asymmetry": 0, "Vzz_axis": "along c"}, "Ir2": {"isomer_shift_mm_per_s": 0.38, "quadrupole_splitting_mm_per_s": -1.15, "Vzz_1e21_V_per_m2": -7.34, "asymmetry": 0.33, "Vzz_axis": "along c (towards a neighbouring Sn)"}}, "mean_isomer_shift_mm_per_s": 0.11}, "ground_state": {"method": "r²SCAN", "program": "dft", "energy_above_hull_meV_per_atom": 78, "magnetic_order": "none"}, "notes_on_the_results": {"notes": ["The parameters are for atoms at rest. Velocities are for the γ ray of 73 keV. The splitting has the sign of eQVzz, for the ground level's tabulated quadrupole moment Q of +751 mb (Stone, IAEA, INDC(NDS)-0833, 2021). A site's number counts its element's sites in the structure's order.", "By Löwdin's projections in the DFT code, Ir1's d orbitals hold 8.30 electrons, and dxy + dx²−y² − (dxz + dyz)/2 − dz² is −0.02, with z along the axis of Vzz; Ir2's d orbitals hold 8.28 electrons, and dxy + dx²−y² − (dxz + dyz)/2 − dz² is −0.01, with z along the axis of Vzz. These counts move charge from anions to cations, so they compare only between sites with like neighbours, and to about 0.03 electron. A positive imbalance makes Vzz more positive, but uneven p orbitals, which aren't counted, often outweigh it.", "The isomer shift is against Ir metal, from the density at the nucleus by a straight line that is fitted to the measured shifts of 7 sites. So few sites make the known error itself unsure, and five of them are complex ions, which we calculated in salts of our own choice."]}, "run_times": {"this_property": ["r²SCAN single point with electric field gradients (10 atoms, 1,690 k-points): 2.5 min on 4 vCPUs (Intel Xeon).", "r²SCAN single point with electric field gradients on a coarser k-mesh as a check (10 atoms, 784 k-points): 1.9 min on 4 vCPUs (Intel Xeon).", "r²SCAN single point (10 atoms, 384 k-points): 44 s on 4 vCPUs (AMD EPYC).", "Together these used 21 vCPU-minutes."]}}